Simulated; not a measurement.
{"formula": "Zr3P", "space_group": "P4_2/n", "property": "orbital make-up of the electronic states", "method": {"name": "r²SCAN, with Löwdin's projections of the states", "program": "our DFT code", "known_error": "In our tests on 61 crystals, our DFT code and VASP agreed within 0.05 eV on a centre and 1 point on a share nine times in ten, but another choice of orbitals often changes a share by 10 to 60% of itself, and typically moves a centre by 0.1 eV, or by 0.3 for an early metal's d and 0.7 for a metal's p."}, "notes": ["Our DFT code projects the states on free atoms' orbitals, made orthogonal by Löwdin's method, and our own script averages over energy, so counts and shares are approximate.", "A shell's centre is the mean energy of the middle 80% of its filled states, over all its element's atoms, and its marks are the means around their 10% and 90% points. Its count includes its share of the bonds, so a formally empty shell has one too.", "Energies are from the Fermi level, and states are counted down to −17 eV. A shell may have gaps between its marks, so its centre is a mean and needn't be a level. Weight in a distant band can pull a mark far out, and the centre too.", "Densities of states are of both spins, and are converged to about 5%, except beside narrow peaks and in dips. Those at the Fermi level are averaged over about 0.1 eV, so beside a steep edge they take in its tail.", "The rest of the states lies in shells that aren't named, such as most elements' outer s, or in no orbital, as between the atoms. Most metals' empty p shells aren't projected on, so their neighbours' counts and shares take in part of that weight."], "caution": "The crystal's structure or ground state is in some doubt; see the notes after the results.", "structure": {"origin_choice": 2, "cell": {"a": 10.842, "c": 5.372}, "sites": [["Zr", "8g", 0.0347, 0.5705, 0.2348], ["Zr", "8g", 0.1131, 0.2222, 0.029], ["Zr", "8g", 0.1425, 0.6654, 0.7118], ["P", "8g", 0.0438, 0.2086, 0.5377]], "relaxed_in": "r²SCAN", "starting_structure": "a calculated one from the Materials Project"}, "values": {"filled_shells": {"Zr 4d": {"electrons_per_atom": 3.1, "centre_eV": -1.66, "lower_mark_eV": -5.0, "upper_mark_eV": -0.3}, "P 3p": {"electrons_per_atom": 3.7, "centre_eV": -4.14, "lower_mark_eV": -5.2, "upper_mark_eV": -2.5}}, "states_at_the_fermi_level_per_eV_per_atom": 0.72, "mean_states_per_eV_per_atom_in_ranges_from_the_fermi_level": {"−1.5 to 0 eV": 1.02, "−0.3 to 0 eV": 0.89, "0 to 0.3 eV": 0.65, "0 to 1.5 eV": 0.68}, "shares_at_the_fermi_level_percent": {"Zr 4d": 85, "P 3p": 3, "the rest": 12}, "states_at_the_fermi_level_per_eV_per_atom_of_its_element": {"Zr 4d": 0.81, "P 3p": 0.093}}, "ground_state": {"method": "r²SCAN", "program": "our DFT code", "energy_above_hull_meV_per_atom": 0, "magnetic_order": "none"}, "notes_on_the_results": {"notes": ["Within 1.5 eV of the Fermi level the density of states, per eV and atom and averaged over about 0.1 eV, is highest (1.24) at −1.15 eV. It stays above half of that from −2.18 to +0.28 eV, which reaches beyond those 1.5 eV. Within 1.5 eV of the Fermi level it is lowest (0.57) at +0.90 eV.", "The remaining notes are on the crystal's structure and ground state.", "Learned potentials relaxed some other structures of this formula and put them higher, and DFT didn't calculate them, so one may still be lower."]}, "run_times": {"this_property": ["Our DFT code, r²SCAN single point with density of states (32 atoms, 112 k-points, 432-point k-mesh for the density of states): 2.0 min on 16 vCPUs (AMD EPYC)."]}}